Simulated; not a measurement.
{"formula": "Y6GaS5", "space_group": "C2/m", "property": "electric field gradients and quadrupole couplings", "method": {"name": "r²SCAN", "program": "dft", "known_error": "In our tests on 74 crystals, 83 quadrupole couplings of various elements lay typically 10% from the measured ones, and within 25% four times in five, though small ones can be far off."}, "caution": "Some of these results are doubtful; see the notes after them.", "structure": {"cell": {"a": 6.875, "b": 11.872, "c": 6.861, "beta": 109.44}, "sites": [["Y", "4i", 0.2483, 0, 0.7515], ["Y", "8j", 0.2485, 0.1659, 0.2486], ["Ga", "2a", 0, 0, 0], ["S", "2d", 0, 0.5, 0.5], ["S", "4g", 0, 0.3338, 0], ["S", "4h", 0, 0.1678, 0.5]], "relaxed_in": "r²SCAN", "starting_structure": "a calculated one from the Alexandria database"}, "values": {"sites": null}, "ground_state": {"method": "r²SCAN", "program": "dft", "energy_above_hull_meV_per_atom": 3, "magnetic_order": "none"}, "notes_on_the_results": {"notes": ["The gradients are for atoms at rest. Vzz is the tensor's principal value of largest size, in 10²¹ V/m², and η its asymmetry. C_Q is the size of eQVzz/h, for ⁶⁹Ga, which has spin 3/2 and Q = +171 mb (Stone, IAEA, INDC(NDS)-0833, 2021). A site's number counts its element's sites in the structure's order. None is given as a value, since a gradient at Ga didn't settle.", "The gradient at Ga didn't settle, since its Vzz of about +0.37 changes by 0.15 on a coarser mesh of k-points.", "Vzz at other sites: Y1 −5.06, Y2 −5.30, S1 −1.54, S2 +0.96, S3 −0.93.", "At another element's site that isn't called unsure, a coarser mesh of k-points may change the gradient by up to a quarter, or by 0.04 × 10²¹ V/m² where it is small."]}, "run_times": {"this_property": ["r²SCAN single point with electric field gradients, 2 runs (12 atoms): 12 s (7×7×7 k-mesh) and 21 s (720 k-points) on 16 vCPUs (AMD EPYC)."]}}